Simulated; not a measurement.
{"formula": "Mo5Si3", "space_group": "I4/mcm", "property": "dilute substitutional solute", "of": {"solute": "As"}, "method": {"name": "r²SCAN supercell, relaxed in a fixed cell and corrected for its strain", "program": "dft", "known_error": "In pure non-magnetic metals, plain r²SCAN missed 22 measured heats of solution by 0.13 eV on average and up to 0.5, 32 changes of volume by 0.6 Å³ and up to 3.8, with transition metals' the worst, and 18 bindings with a vacancy by 0.07 eV and up to 0.2, and all three heats at saturation were 0.3 to 0.7 eV too high; no compound was checked."}, "notes": ["One atom of As took the place of one of Si or Mo in a supercell of 48 atoms that repeats every 9.6 Å, and the atoms were relaxed in the fixed cell. Each of four unlike sites was calculated.", "No site between the atoms was calculated. Each relaxation kept its starting symmetry, so a lower form with less would have been missed. Zero-point motion and the entropy of vibrations are left out.", "An element's sites are numbered in the order in which the structure lists them."], "values": {"replaces": "Si", "site": ["Si", "8h", 0.1672, 0.6672, 0], "heat_of_solution_from_its_element_eV": 0.18, "chemical_potential_of_the_replaced_atom_for_that_heat_from_its_element_eV": -0.75, "heat_of_solution_at_saturation_eV": 0.66, "change_of_volume_Å3_per_solute_atom": 1.8}, "structure": {"cell": {"a": 9.64, "c": 4.895}, "sites": [["Mo", "4b", 0, 0.5, 0.25], ["Mo", "16k", 0.0768, 0.2239, 0], ["Si", "4a", 0, 0, 0.25], ["Si", "8h", 0.1672, 0.6672, 0]], "relaxed_in": "r²SCAN", "starting_structure": "a measured one from the Crystallography Open Database"}, "ground_state": {"method": "r²SCAN", "program": "dft", "energy_above_hull_meV_per_atom": 0, "magnetic_order": "none"}, "notes_on_the_results": {"notes": ["Its heat of solution on Si2 is 0.18 eV, counted from black As (space group Cmce, not its usual form). That is for the growth of the host that favours the solute most, with a chemical potential, counted from the element at 0 K, of −0.75 eV for Si, in equilibrium with solid Mo₃Si from the Materials Project. It would be 0.63 eV on Si1, 1.93 eV on Mo1 and 2.02 eV on Mo2, in the growth that favours each. So those differences aren't site preferences. In a growth in which the host is poorest in Si, the As prefers the site of Si2 to that of Mo1 by 1.87 eV. In a growth in which the host is poorest in Mo, the As prefers the site of Si2 to that of Mo1 by 1.55 eV. At saturation the heat on Si2 is 0.66 eV, with chemical potentials, counted from the elements at 0 K, of −0.47 eV for As and −0.75 eV for Si, in equilibrium with solid Mo₃Si from the Materials Project and solid Mo₅As₄ from the Materials Project. The higher that is, the less dissolves.", "Relaxing moves the nearest atoms: 10 Mo by 0.02 Å outwards on average. By the cell's stress and the host's bulk modulus, each atom of As would swell the crystal by 1.8 Å³, or 13% of a mean atom's volume. No moment was put on the solute."]}, "run_times": {"this_property": ["Choice of a supercell: 2 s on 16 vCPUs (AMD EPYC).", "r²SCAN single point, 11 runs: from 36 s (48 atoms, 3×3×3 k-mesh, spin-polarised) to 2.1 min (48 atoms, 200 k-points) on 16 vCPUs (AMD EPYC), summing to 12 min.", "r²SCAN relaxation in a fixed cell, 8 runs (48 atoms, 3×3×3 k-mesh): from 26 s (4 steps) to 68 s (6 steps) on 16 vCPUs (AMD EPYC), summing to 5.2 min.", "Together these used 4.5 vCPU-hours.", "Its runs, timed or not, include those on the perfect crystal, but not any shared ones behind its elements' energies and its competing phases."]}}